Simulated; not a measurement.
{"formula": "MgHg4S5", "space_group": "I-4m2", "property": "point defect", "of": {"defect": "S vacancy", "site": ["S", "2c", 0, 0.5, 0.25]}, "method": {"name": "DD-RSH-CAM supercell at one k-point, with the atoms held where r²SCAN+rVV10 left them after a search in PBEsol, and corrected for its size", "program": "VASP 6.6.1, with our DFT code for the band gap and the permittivities, and pydefect 0.10.1 for the correction", "known_error": "Seven anion vacancies' levels were 0.2 eV from measured ones on average."}, "notes": ["Those differ slightly, which adds to the error of any difference between the runs, and can by itself fail a check."], "caution": "Some of these results are doubtful; see the notes after them.", "structure": {"cell": {"a": 4.144, "c": 29.047}, "sites": [["Mg", "2a", 0, 0, 0], ["Hg", "4e", 0, 0, 0.1988], ["Hg", "4e", 0, 0, 0.4037], ["S", "2c", 0, 0.5, 0.25], ["S", "4f", 0, 0.5, 0.0448], ["S", "4f", 0, 0.5, 0.6476]], "relaxed_in": "r²SCAN+rVV10", "starting_structure": "a calculated one, made by putting other elements into a structure from the Materials Project or the Crystallography Open Database and relaxing it with the learned potential PET-OMat"}, "values": {"host_band_gap_eV": 1.22, "stable_charges": [2, 0], "further_charges_may_be_stable": true, "transition_levels": [{"charges": "+2/0", "above_valence_band_eV": 1.15, "below_conduction_band_eV": 0.07}]}, "ground_state": {"method": "r²SCAN+rVV10", "program": "our DFT code", "energy_above_hull_meV_per_atom": 50, "magnetic_order": "none"}, "notes_on_the_results": {"notes": ["Charges from +2 to 0 were calculated, in a supercell of 90 atoms whose images lie 12.4 Å apart. There, at one mean-value k-point, away from Γ, VASP relaxed nine defect structures with PBEsol, and then, with r²SCAN+rVV10, the best at each charge that the defect held. A relaxation stops, often at its first step in the second functional, once it is predicted to gain under 4 meV more in the first or 8 meV in the second, and that gain is counted. One that runs out of steps may have up to 50 meV left. The size correction (after Kumagai and Oba) uses a static permittivity taken as 13.9 to 17.4 by axis. In our DFT code's perturbation theory with r²SCAN a polar vibration is too near zero in frequency to fix the permittivity, and that vibration is taken as real and very soft. That functional gives this crystal a direct gap of only 0.41 eV, so the permittivity is a rough one, from a coarse k-mesh that avoids the points of high symmetry. Of three sites it is on the one that is lowest at a charge of +2, by 0.10 and 0.95 eV in PBEsol. Its other charges were started only there, and on another site its levels may differ.", "VASP then ran DD-RSH-CAM on three of the defect's structures and on the perfect cell, with the atoms held. Those are the states that were stable in r²SCAN or might become so, and the hybrid hasn't tested any other charge. The valence-band top is the perfect cell's highest level, moved by r²SCAN's step from its k-point to the true top, and the gap of 1.2 eV is DD-RSH-CAM's by our DFT code. These values leave out spin–orbit coupling, which narrows the ground state's gap by 0.06 eV. DD-RSH-CAM's share of exact exchange falls from 100% at short range to 12% at long range, which is the inverse of the crystal's electronic permittivity, and is half way between at 0.4 Å.", "As the Fermi level rises through the gap, the defect's charge goes from +2 to 0. (+2/0) lies 1.15 eV above the valence-band top and 0.07 eV below the conduction-band bottom. It takes more than one electron at once, but there the charge +1 lies 0.05 eV higher by a hydrogen-like estimate, so near that a negative U isn't shown. No negative state was found to be stable in the gap.", "Counting from the valence-band top, the study from r²SCAN+rVV10's energies, in HSE06's gap of 1.0 eV, has (+2/0) at 0.71 eV. That puts (+2/0) 0.25 eV below HSE06's conduction-band bottom.", "At a charge of +2, its 4 nearest Hg (at first 2.55 Å away) move about 0.65 Å outwards. At a charge of 0, its 4 nearest Hg (at first 2.55 Å away) move by up to 0.5 Å outwards and 0.9 Å inwards.", "No run was made at a negative charge, since the search stops where PBEsol shows no level of the defect's own for more electrons, so such a state isn't ruled out.", "The remaining notes are on the crystal's structure and ground state.", "In r²SCAN+rVV10, a gap as narrow as this crystal's is often half the real one, or less."]}, "run_times": {"this_property": ["Our DFT code, r²SCAN DFPT permittivity and Born charges with their ground state (10 atoms, 243 k-points, further k-points of its own for the field's response): 5 s on one H100 GPU.", "Our DFT code, RPA@r²SCAN dielectric matrix at one q-point with its ground state (10 atoms, 9 k-points, 1,040 empty bands, 150 eV screening cutoff): 52 s on 16 vCPUs (AMD EPYC).", "Our DFT code, DD-RSH-CAM single point (10 atoms, 81 k-points): 1.9 min on 16 vCPUs (AMD EPYC).", "Our DFT code, r²SCAN single point, 2 runs (10 atoms): 4 s (49 k-points) and 10 s (243 k-points) on 4 vCPUs (AMD EPYC 9R45).", "Our DFT code, r²SCAN single point with band energies, 3 runs (10 atoms): from 8 s (128 k-points, bands at 3 k-points) to 31 s (128 k-points, bands at 74 k-points) on 4 vCPUs, summing to 49 s.", "Our DFT code, HSE06 single point (10 atoms, 81 k-points): 61 s on 16 vCPUs (AMD EPYC).", "Our DFT code, r²SCAN DFPT permittivity and Born charges with their ground state (10 atoms, 49 k-points): 2.2 min on 16 vCPUs (AMD EPYC).", "Our DFT code, r²SCAN DFPT Γ-point phonons with their ground state (10 atoms, 49 k-points): 12 min on 16 vCPUs (AMD EPYC).", "pydefect, finite-size charge corrections, 10 runs: 2 to 3 s each on 4 vCPUs, summing to 23 s.", "Its runs, timed or not, include those on the perfect crystal, and the semilocal search for the defect's structures."]}}